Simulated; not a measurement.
{"formula": "Ca2Pd6InB", "space_group": "C2/m", "property": "plasma frequency and Fermi velocity", "method": {"name": "r²SCAN", "program": "The DFT code and BoltzTraP2 26.3.1", "known_error": "In our tests on 28 metals, its plasma frequencies missed the measured ones by 13% in the median and were mostly too high, most of all in the magnets Fe and FeSn, at 1.7 and 2.6 times the measured."}, "notes": ["BoltzTraP2 interpolated the bands from 826 irreducible k-points. The sums over the Fermi surface are at 300 K, without spin–orbit coupling. The plasma frequency is Drude's, unscreened. All electrons are taken to have one mean free path λ, which isn't calculated. Correlations that make electrons heavier are left out."], "values": {"plasma_frequency_eV": 3.97, "rms_fermi_velocity_1e5_m_per_s": 5.86, "resistivity_times_mean_free_path_1e-16_ohm_m2": 19.0, "lowest_plasma_frequency_eV": 3.51, "highest_plasma_frequency_eV": 4.73, "resistivity_times_mean_free_path_along_best_axis_1e-16_ohm_m2": 14.0, "resistivity_times_mean_free_path_along_worst_axis_1e-16_ohm_m2": 23.5}, "structure": {"cell": {"a": 9.957, "b": 5.746, "c": 7.39, "beta": 116.99}, "sites": [["Ca", "4i", 0.2722, 0, 0.8121], ["Pd", "4i", 0.2682, 0, 0.3302], ["Pd", "8j", 0.0259, 0.2409, 0.3246], ["In", "2a", 0, 0, 0], ["B", "2d", 0, 0.5, 0.5]], "relaxed_in": "r²SCAN", "starting_structure": "a calculated one from the Alexandria database"}, "ground_state": {"method": "r²SCAN", "program": "dft", "energy_above_hull_meV_per_atom": 95, "magnetic_order": "none"}, "notes_on_the_results": {"notes": ["The plasma frequency is 4.73 eV at 2° from the normal to the ab plane, 3.56 along b and 3.51 at 2° from a, with a root mean square of 3.97. On their own k-mesh, these sums have 0.33 states per eV and atom at the Fermi level.", "The resistivity times λ is 14.0 × 10⁻¹⁶ Ω m² at 3° from the normal to the ab plane, 22.9 along b and 23.5 at 3° from a, with a harmonic mean of 19.0.", "The remaining notes are on the crystal's structure and ground state.", "The crystal's structure is within 0.1 Å of space group R-3m."]}, "run_times": {"this_property": ["r²SCAN single point with band energies, 5 runs (10 atoms, 245 k-points): from 10 s (bands at 114 k-points) to 25 s (bands at 826 k-points) on 16 vCPUs, summing to 76 s.", "BoltzTraP2, band interpolation and Boltzmann transport, 3 runs (10 atoms, 4 bands): from 5 s (114 irreducible k-points) to 6 s (826 irreducible k-points) on 4 vCPUs (AMD EPYC), summing to 16 s.", "Together these used 21 vCPU-minutes."]}}